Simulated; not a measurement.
{"film": "amorphous Ga–Sn oxide (Ga:Sn = 1:1)", "defect": "one added H", "series": "Added H atoms in amorphous Ga–Sn oxide (Ga:Sn = 1:1), from site to site", "method": "Plane-wave PAW DFT in our DFT code, at the one k-point (¼, ¼, ¼) and at the film's own fixed lattice. r²SCAN found the structures, with the middle of a smooth cutoff at 330 eV in the searches and then at 540 eV. HSE06, DD-PBE0 and HISS are single points at those structures, at 510 eV. DD-PBE0 has 1/ε∞ = 0.279 of exact exchange, by the film's calculated ε∞, and HISS is a double range-separated hybrid. An even number of electrons was relaxed without spin, and then tested for a lower magnetic state in r²SCAN, but in the hybrids only at saddles with a narrow gap. \"HSE06, relaxed\" is no single point, but has each structure converged again in HSE06. At each charge DFT relaxed starting structures about the site, and for a full shell that stayed there a learned potential proposed more. The lowest form at the site was taken, which needn't be the lowest in the cell. Where hops were searched, it then settled, step by step, into any lower minimum that it reaches with its electrons kept, either over less than 0.2 eV or, if that minimum is no hop away, by a way no higher than its lowest hop. Values are for the settled form unless they say otherwise. H was searched throughout one sphere, of radius 3.5 Å about an O, so its forms lie at different places. At +1 it's a hydroxyl. At −1 it was searched as H⁻ on metal, and separately as a hydroxyl beside two electrons that metals trap within 4.2 Å of the H, and a level takes the lower of those in each method unless it says otherwise. That second search mostly began by drawing two metals together as the O between them made way, or by making room for a lone pair on any Sn, Sb or Ge. It had no learned potential, hops or settling, so how fast its form arises is unknown, and charge 0 wasn't started from it. A formation energy has the Fermi level at the conduction edge, counts O from ½O₂ and H from ½H₂ at rest, and has Kumagai and Oba's correction for a charge's images. A level (q/q′) is the Fermi level at which those charges tie. Levels are counted from the same method's conduction edge in the perfect cell, with its atoms at rest, so a negative one is in the gap and a positive one in the band. That edge is at Γ, from a 2×2×2 mesh. Electrons that spread over more than a quarter of the atoms are the band's, and give no value. Atoms' shares and charges, lengths and harmonic wavenumbers are r²SCAN's. A free energy adds the ideal gas and three modes for each atom that comes or goes, and no other change in the film's vibrations or edges. To see whether the glass itself had relaxed, each full shell's form was undone, with any missing O put back in the best of up to 25 holes. A form one hop away wasn't, and may include such a gain. It's the end of one of the lowest few hops, and others may end lower. A metal counts as bonded to O and to H within 2.35 and 2.2 Å for Ga and 2.6 and 2.35 Å for Sn. A bond to O is broken or made if it passes that by 0.15 Å on both sides. Coordinates are in Å from the O, the vacant site, the H or the middle of two H.", "film's_making": "The film is modelled by 6 cubic and periodic cells of 154 atoms, with no surface and no hydrogen of their own. They're fully oxidised (Ga at +3, Sn at +4), so no cation dopes them, and they have no carriers. A learned potential cooled each from a melt, at 30 K/ps from 1,900 to 700 K, at no pressure. Its cations began mixed at random, and cells so small can't show whether they would separate. r²SCAN relaxed the cells to zero pressure, though a cube keeps a shear stress, mostly of 1 to 2 GPa, and aged them: it put a vacancy (neutral, and +2) or a proton at each O, or a hydride beside each metal atom, relaxed, undid that and relaxed again, and kept forms that were over 0.04 eV lower with no O–O or metal–metal bond. A wider search can still find lower ones. A sputtered or ALD film isn't made so, and its structure may differ.", "known_errors": "A random sample of defects was repeated, across some tens of amorphous oxides of In or Sn with various other cations. At the same structures, 34 r²SCAN levels differed in VASP by 0.03 eV, and 70 formation energies by 0.05 (root mean squares; 2 and 4% of the gap). From each method's conduction edge, 136 levels lay on average 0.53 eV higher in r²SCAN than in the RPA with G₀W₀'s edge, and 0.38 higher in HSE06 (20 and 14% of G₀W₀'s gap). DD-PBE0's and HISS's differed from the RPA's by 2 and 4% of it (root mean squares), though their gaps are 19 and 23% wider. None of those was a one-electron level, or that of a hydroxyl's own search. At 16 sites in ten oxides with other cations than In, Ga and Zn, about 50% more starts were added to r²SCAN's search for a hydroxyl at −1. Fourteen kept their energy within 0.05 eV. One came out 0.09 eV higher, and one 0.74 lower, which lowers its level by about a third of r²SCAN's gap. The following tests are of the same methods in amorphous In–Ga–Zn oxides. At 34 sites r²SCAN's search was repeated with twice the effort and another seed. Of their 60 forms, 49 kept their energy within 0.05 eV. Seven came out lower, by up to 0.4 eV (about 30% of r²SCAN's gap), and four higher, by up to 0.75. Forms in five compositions were relaxed again in cells eight times as large, in r²SCAN at the lower cutoff and with no new search. Some bare vacancies then gave their electrons to the band, and fell by 0.4 to 1.5 eV (30% of r²SCAN's gap or more), so the small cell can hold forms that a film wouldn't. They were all three neutral ones whose filled level lay within 0.3 eV of the conduction edge, three of 13 from there to 0.7, and seven of nine at +1 within 0.6, but none of 13 deeper forms. With electrons kept at the defect, 39 levels moved by 0.05 eV (root mean square; 4% of that gap), and 81 formation energies by 0.06, but 20 others, in which more than five atoms move over 0.5 Å, by 0.18 (15%). Those tests were made before the hydroxyl was searched at −1. With about twice the starts its energy stayed within 0.05 eV at 17 of 24 sites, fell at six, by up to 0.3 eV (about 25% of r²SCAN's gap), and rose at one, by 0.4. A site then also starts from the whole cell's other minima, which lowered about one in eight, by a median of 0.3 eV and up to 1.2. Others may be missed by as much. In cells eight times as large, 20 forms with two electrons trapped beside one H were relaxed again too. Five of the nine whose filled level lay over r²SCAN's conduction edge or within 0.3 eV of it gave them to the band, but none of 11 deeper ones. With their electrons kept, their levels moved by 0.05 eV (root mean square; 3% of r²SCAN's gap). With the hydroxyl, 13 r²SCAN levels differed in VASP by 0.02 eV (2% of the gap), and 11 lay on average 0.57 eV over the RPA's, HSE06's 0.36 over, DD-PBE0's 0.04 under and HISS's 0.06 over (19, 12, 1 and 2% of G₀W₀'s gap). The correction for images puts its whole charge at the H, which by a model of two point charges lowers its level by about 0.02 eV.", "lab_check": "Nothing that this method gives for defects in this film has been checked against measurements. Against six measured amorphous oxides with Sn or Mg, HSE06's gaps were on average 31% too narrow, and HISS's and DD-PBE0's 12 and 15% off (root mean squares). What follows is of the same method in oxides of In, Ga and Zn alone. We found no measured thermodynamic level or formation energy of this defect in an amorphous film, so those and their trends with composition are unchecked. r²SCAN and HSE06 make H a shallow donor in crystalline ZnO, In₂O₃ and β-Ga₂O₃, as H or muonium is observed to be, while DD-PBE0 and HISS put its (+1/−1) level 0.3 eV under β-Ga₂O₃'s conduction edge. In dense amorphous InGaZnO₄ each method makes the lowest H⁺ stabler than the lowest H⁻ up to the conduction edge, in all eight cells, and in HSE06 no neutral atom was stable at any of 58 sites, as measured carriers and muons imply. A hydroxyl beside two trapped electrons, which was searched after that check, is stabler than the cell's lowest H⁺ at the edge in one of them in DD-PBE0 and HISS, and in none in r²SCAN or HSE06. With no bar set, H⁻'s filled level there (at the 50 or so sites where it stood out from the valence band) was on average 27% shallower in HSE06 than a measured state that grows with H but may be OH's, and 3 to 6% deeper in HISS and DD-PBE0. Five of hydrogen's harmonic wavenumbers in crystalline ZnO and In₂O₃ were 5.3% from measured ones in r²SCAN (root mean square, with the stretches' anharmonicity taken out), which just misses our bar of 5%. HSE06's gap of amorphous InGaZnO₄ is 21% under measured ones, and DD-PBE0's and HISS's are 8 to 9% over.", "cell": {"atoms": "Ga28 Sn28 O98", "side_Å": 12.46, "film's_density_g/cm³": 5.95}, "site": "cell 2, site 148, an O that was chosen at random, apart from its cell's others", "cell's_gap_eV": {"r²SCAN": 1.68, "HSE06": 2.74, "DD-PBE0": 3.73, "HISS": 3.74, "HSE06, relaxed": 2.8}, "calculated_static_permittivity_in_the_correction": 12.2, "charges": [{"charge": "+1", "starting_structures": "61, of which 17 went to another place or bonding", "hydrogen_is": "a hydroxyl", "hydrogen": [{"nearest_O_Å": 1.019, "next_O_Å": 1.51, "between_those_O_Å": 2.45, "nearest_O's_metals": "Ga at 1.85 Å (4 O), Sn at 2.03 Å (6 O)", "Bader_charge_e": 0.67}], "from_the_chosen_site_Å": 2.93, "film's_change": {"furthest_move": "Ga by 0.81 Å", "move_over_0.5_Å": "1 Ga and 1 O", "bonds_broken": "2 Ga–O", "bonds_made": "1 Ga–O"}, "atoms_within_3.5_Å_xyz": "H 0.00 0.00 0.00; O 0.06 -0.67 0.77; O 0.21 1.39 -0.55; Sn 1.19 0.14 2.25; Ga -0.38 -2.46 0.95; Ga 0.20 1.77 -2.30; Sn -0.28 2.79 0.86; O 2.83 -0.17 0.91; O 1.48 2.04 1.62; O -2.07 1.87 1.54; O -1.78 -2.68 -0.13; Ga 2.92 1.61 0.42", "H's_wavenumbers_cm⁻¹": [2705, 1121, 862], "formation_energy_eV": {"r²SCAN": -1.33, "HSE06": -1.16, "DD-PBE0": -0.74, "HISS": -0.81, "HSE06, relaxed": -1.12}, "of_which_the_images'_correction_in_r²SCAN_eV": 0.11, "to_add_for_a_free_energy_eV": {"for its H, against 0.05 bar of H₂": {"100 °C": 0.41}}}, {"charge": "0", "searched_without": "any start from the hydroxyl beside trapped electrons, which with one electron may be a form too, and the lowest", "starting_structures": "2, of which 1 trapped their charge elsewhere in the film and 1 gave electrons to the conduction band", "no_form": "r²SCAN found none here, and the hybrids weren't tried."}, {"charge": "−1", "searched_as": "H⁻ on metal", "starting_structures": "45, of which 10 went to another place or bonding and 12 gave electrons to the conduction band", "hydrogen_is": "H on metal", "hydrogen": [{"nearest_O_Å": 2.416, "its_metals": "Sn at 1.80 Å (5 O), Sn at 1.95 Å (5 O)", "Bader_charge_e": -0.43}], "from_the_chosen_site_Å": 0.61, "film's_change": {"furthest_move": "O by 1.95 Å", "move_over_0.5_Å": "2 O", "bonds_broken": "3 Sn–O", "bonds_made": "2 Ga–O and 2 Sn–O"}, "atoms_within_3.5_Å_xyz": "H 0.00 0.00 0.00; Sn 0.06 -1.79 0.17; Sn -1.29 1.00 -1.08; O -1.28 1.92 0.72; O -0.45 -0.25 -2.40; O 1.88 1.16 -1.23; Ga 1.47 -0.38 -2.13; O -1.39 -1.54 1.59; O 1.85 -1.78 -1.03; O 1.99 1.32 1.55; O 1.88 -1.60 1.61; O -0.83 -2.58 -1.37; O -3.02 0.03 -0.42; O 0.00 0.68 3.09; Sn 0.35 2.46 2.11; Ga 1.74 -0.14 2.82; O -0.30 2.64 -1.98", "H's_wavenumbers_cm⁻¹": [1627, 1005, 843], "formation_energy_eV": {"r²SCAN": 0.77, "HSE06": 0.63, "DD-PBE0": 0.2, "HISS": 0.26, "HSE06, relaxed": 0.58}, "of_which_the_images'_correction_in_r²SCAN_eV": 0.11, "a_lower_form_one_hop_away": {"hop": "from H on metal to a hydroxyl", "barrier_in_r²SCAN_eV": 0.97, "formation_energy_eV": {"r²SCAN": 0.61, "HSE06": 0.37, "DD-PBE0": -0.04, "HISS": 0.1, "HSE06, relaxed": 0.32}}, "to_add_for_a_free_energy_eV": {"for its H, against 0.05 bar of H₂": {"100 °C": 0.33}}}, {"charge": "−1", "searched_as": "a hydroxyl beside two trapped electrons", "starting_structures": "121, of which 32 went to another place or bonding, 35 gave electrons to the conduction band and 5 trapped their charge elsewhere in the film", "hydrogen_is": "a hydroxyl", "hydrogen": [{"nearest_O_Å": 0.971, "next_O_Å": 1.8, "between_those_O_Å": 2.53, "nearest_O's_metals": "Ga at 1.83 Å (4 O), Sn at 2.11 Å (5 O)", "Bader_charge_e": 0.64}], "trapped_electrons": {"of_the_highest_filled_level": "Sn with 5 O has 21% (and gains 0.73 e), Sn with 5 O has 12% (and gains 0.41 e)", "closest_of_those_metals": "Sn–Sn at 2.92 Å, against 3.37 in the perfect film"}, "from_the_chosen_site_Å": 3.22, "film's_change": {"furthest_move": "O by 1.92 Å", "move_over_0.5_Å": "2 O", "bonds_broken": "3 Sn–O", "bonds_made": "2 Ga–O and 2 Sn–O"}, "atoms_within_3.5_Å_xyz": "H 0.00 0.00 0.00; O 0.17 -0.53 0.79; O 0.59 1.65 -0.42; Ga -0.31 -2.28 1.07; Sn 1.11 0.59 2.31; O -1.68 -2.46 -0.05; Ga 2.55 1.69 -0.07; O 2.93 0.28 1.02; Ga 0.63 2.08 -2.24; Sn -0.14 2.93 1.09; O -1.98 2.08 1.72; O -1.36 1.88 -2.61", "H's_wavenumbers_cm⁻¹": [3589, 916, 606], "trapped_electrons'_Kohn–Sham_level_eV": {"r²SCAN": -0.93, "HSE06": -1.58, "DD-PBE0": -2.48, "HISS": -2.2, "HSE06, relaxed": -1.62}, "formation_energy_eV": {"r²SCAN": -0.75, "HSE06": -0.96, "DD-PBE0": -1.37, "HISS": -1.23, "HSE06, relaxed": -1.0}, "of_which_the_images'_correction_in_r²SCAN_eV": 0.06, "to_add_for_a_free_energy_eV": {"for its H, against 0.05 bar of H₂": {"100 °C": 0.43}}, "relaxed_at_+1,_in_r²SCAN_at_the_lower_cutoff": {"over_the_form_given_at_+1_eV": 1.47, "film's_furthest_atom_from_its_first_place_Å": 1.77}}], "level_(+1/−1)_from_the_conduction_edge_eV": {"r²SCAN": 0.29, "HSE06": 0.1, "DD-PBE0": -0.31, "HISS": -0.21, "HSE06, relaxed": 0.06}, "that_level_with_each_form_at_−1_eV": {"searched as H⁻ on metal": {"r²SCAN": 1.05, "HSE06": 0.89, "DD-PBE0": 0.47, "HISS": 0.54, "HSE06, relaxed": 0.85}, "searched as a hydroxyl beside two trapped electrons": {"r²SCAN": 0.29, "HSE06": 0.1, "DD-PBE0": -0.31, "HISS": -0.21, "HSE06, relaxed": 0.06}}, "that_level_with_the_lower_forms_one_hop_away_eV": {"r²SCAN": 0.29, "HSE06": 0.1, "DD-PBE0": -0.31, "HISS": -0.21, "HSE06, relaxed": 0.06}, "stable_charge_at_the_conduction_edge,_before_any_hop": {"r²SCAN": "+1", "HSE06": "+1", "DD-PBE0": "−1", "HISS": "−1", "HSE06, relaxed": "+1"}, "those_methods_agree_on_it": false, "repeats": [{"method": "Exact exchange with RPA correlation in our DFT code, on r²SCAN's orbitals, with a screening cutoff of 200 eV and at the same k-point and structures. The program warns of so coarse a mesh, but in one InGaZnO₄ cell a 2×2×2 one moved a level and two barriers by under 0.01 eV (about 1% of a barrier). The gap and the edge are G₀W₀'s, on r²SCAN, with a 2×2×2 mesh and a screening cutoff of 100 eV, and the images' correction is r²SCAN's.", "cell's_gap_eV": 3.18, "level_(+1/−1)_with_the_first_form_at_−1,_from_the_conduction_edge_eV": 0.36}], "notes": ["At charge +1, the film doesn't go back once the defect is undone, but in r²SCAN stays 0.13 eV over where it began.", "In the first form at −1, the film doesn't go back once the defect is undone, but in r²SCAN stays 1.08 eV over where it began.", "In the second form at −1, the film doesn't go back once the defect is undone, but in r²SCAN stays 1.08 eV over where it began."], "note_on_the_runs": "A run of rough relaxations has up to four, with the time of all and the steps of the longest.", "run_times": ["rough r²SCAN relaxations of a search, in our DFT code, 68 runs (154 to 155 atoms): 46 to 2,406 s each on 4 vCPUs (AMD EPYC, Intel Xeon).", "relaxations with a learned potential, and not DFT, 2 runs (155 atoms): 5 to 8 s each on one shared H100.", "r²SCAN relaxation and single point, in our DFT code, 7 runs (154 to 155 atoms): 126 to 510 s each on 8 vCPUs (AMD EPYC, Intel Xeon).", "single points in HSE06, DD-PBE0, HISS, with the search for lower states, in our DFT code (155 atoms): 69 s on one H100.", "HSE06 relaxation and single point, in our DFT code (155 atoms): 26 s on one H100.", "r²SCAN force constants by finite differences, in our DFT code, 3 runs (155 atoms): 179 to 672 s each on 8 vCPUs (AMD EPYC, Intel Xeon).", "single points in HSE06, DD-PBE0, HISS, with the search for lower states, in our DFT code, 3 runs (154 to 155 atoms): 610 to 1,267 s each on 16 vCPUs (AMD EPYC, Intel Xeon).", "HSE06 relaxation and single point, in our DFT code, 3 runs (154 to 155 atoms): 362 to 581 s each on 16 vCPUs (AMD EPYC, Intel Xeon).", "the molecule H₂ in each method, in our DFT code (2 atoms): 52 s on one H200.", "single point with r²SCAN, then GW, in our DFT code (154 atoms): 35 s on one H100.", "single point with r²SCAN, then the RPA, in our DFT code, 2 runs (155 atoms): 71 to 73 s each on one H100.", "single points in r²SCAN, HSE06, DD-PBE0, HISS, with the search for lower states, in our DFT code (154 atoms): 2,257 s on 32 vCPUs (AMD EPYC).", "single points in HSE06, with the search for lower states, in our DFT code (154 atoms): 32 s on one H100."]}